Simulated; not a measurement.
{"step": "Al(CH3CH(CH2)CH3)2* + Ni(tmeda)Cl2* → Al(CH3CH(CH2)CH3)2Cl* + Ni(tmeda)Cl*", "abbreviations": {"CH3CH(CH2)CH3": "isobutyl, C4H9", "tmeda": "tetramethylethylenediamine, C6H16N2"}, "face": "NiAl(100)", "about": "Part of a network of reactions for the thermal atomic layer deposition of NiAl on itself. The slab was cut from the crystal at rev-vdW-DF2's lattice (a = 2.881 Å), and is 8.6 Å thick, with its lowest 57% of atoms held and Al outermost. In rev-vdW-DF2 its surface energy is 26% above that of the lowest face that was tried, (110), at chemical potentials midway between those of the film's equilibria with its two neighbouring solids. In rev-vdW-DF2's tests of this slab with Cl, CO and an adatom, a finer k-mesh than the energies' moved an energy of adsorption by up to 0.02 eV (1.4%), a wider cell (where the site was the same) by 0.007 eV (0.4%), and more held layers by 0.03 eV (1.9%), where the percentages are of those energies' mean size.", "method": "Plane-wave PAW DFT in our DFT code. rev-vdW-DF2 made the structures and vibrations, from starts that learned potentials proposed, and r²SCAN+rVV10, optB88-vdW and RPBE are single points on those structures. optB88-vdW is close kin to rev-vdW-DF2, so their agreement shows little, and RPBE has no dispersion, so it binds large fragments too weakly. A star marks what is adsorbed. Each fragment is alone in its cell on a clean face, where a film that grows is crowded and rough. Energies are electronic, with no zero-point energy unless they say so. The slab is Al72Ni54, with its lowest 72 atoms held, in a cell of 1.49 nm² by 30 Å, with a dipole correction. Its k-mesh is 2×2 shifted for structures and 3×3 shifted for energies, which are extrapolated from a Gaussian smearing of 0.2 eV. Each energy had a search for lower electronic states. rev-vdW-DF2's also tested for a magnet, and the other methods have spin only where it found one. Wavenumbers are with the slab held still, so by the reduced mass the stretch of a bond to one of its atoms is too low, by up to about half where that atom is much the lighter. Reactants and products are each at their lowest found, and apart, from runs that aren't among those timed here. For a metal complex that any cycle doses, a whole silane, H2, O2, O3 and N2O, that is only among the forms in which it lands from the gas. Atoms count as bonded within 1.22 times the sum of their covalent radii plus 0.1 Å, and hollows of different stacking aren't told apart.", "search": "The learned potential PET-MAD began 36 scans and 80 guesses with the bonds half made, and refined the lowest, which it also tried at 24 other places. Another learned potential climbed from 32 copies of the lowest tops. DFT tried 3 of the lowest paths, and a lower one may exist. Moves between sites and conformers are taken to be faster than the step. One calculator jumped between all these structures, which is the likely cause of any warning on its trajectory's energy.", "known_errors": ["Against 15 barriers of small molecules on Ru, Rh, Ir and NiAl, derived from measurements (three are those of functionals that match molecular beams, one of them RPBE), the mean absolute error was 0.41 eV (46% of the mean size) in rev-vdW-DF2, 0.50 (55%) in r²SCAN+rVV10, 0.35 (39%) in optB88-vdW and 0.16 (18%) in RPBE. On average rev-vdW-DF2 put the 7 from the gas 0.56 eV (77%) too low, the 5 splittings on the surface 0.29 eV (31%) too low and the 3 recombinations 0.28 eV (22%) too high. In rev-vdW-DF2, 29 differences between them of over 0.2 eV (0.87 on average) were 58% off, and 86% had the right sign. So rev-vdW-DF2 missed our pass mark (0.2 eV and 25%, with differences under 50% off and 85% right in sign). RPBE met it. Trends between faces are barely tested. No measured case had a halogen, a precursor or a large ligand, or was on Mo or a silicide.", "In all 26 whole reactions that were checked against tabulated enthalpies (of metal halides, carbonyls and RuO₄), all four methods put the way from the gaseous precursor to the film too far uphill, by a mean 1.6 to 1.9 eV a molecule (47% to 57% of the mean size). Their spread doesn't show this error, and how it's shared among the steps is unknown.", "A random 162 steps were searched again on PET-MAD alone, about three times as hard and from another seed. In rev-vdW-DF2 its top was over 0.1 eV lower (about 14% of a typical barrier) in 24, and that much higher in 11. Only 10 of the lower ones were converged saddles that lead to the products, and those were at most 0.5 eV lower.", "As a test of the program alone, VASP made r²SCAN+rVV10 single points on the same structures for 1099 steps of smaller fragments without spin. Its barriers differed from our DFT code's by a mean 0.004 eV (0.6% of their mean size), and by at most 0.03."], "outcome": "The top is a saddle that was converged on DFT's forces, with a negative curvature along its mode. DFT relaxations from its two sides gave the structures before and after it. Those could stop at 0.05 eV/Å, so either may be a shelf and no true minimum.", "top_above_the_reactants_eV": {"r²SCAN+rVV10": 1.2, "optB88-vdW": 0.94, "RPBE": 0.71}, "reaction_energy_eV": {"rev-vdW-DF2": -0.1, "r²SCAN+rVV10": -0.02, "optB88-vdW": -0.17, "RPBE": -0.07, "range": "0.15 eV, of values near zero (0.15 eV without RPBE)", "signs": "too near zero to tell"}, "rates": {"about": "By transition-state theory, at kT/h over the highest in free energy of the top and the two sides, with no tunnelling, diffusion or count of equivalent paths. Where two fragments meet, a constant is per site, and is to be multiplied by both coverages. The adsorbate's atoms vibrate harmonically on a rigid slab, with imaginary modes and those under 50 cm⁻¹ raised to that, which understates the entropy of what is loosely bound.", "°C": [200, 300, 400], "forward": {"rev-vdW-DF2_zero_point_change_to_the_top_eV": -0.04, "rev-vdW-DF2_prefactor_over_the_top_at_300_°C_per_s": "1.1e+14", "log10_rate_constant_per_s": {"rev-vdW-DF2": [3.3, 5.3, 6.6], "r²SCAN+rVV10": [1.5, 3.8, 5.3], "optB88-vdW": [4.3, 6.1, 7.3], "RPBE": [6.8, 8.1, 9.0], "range": [5.3, 4.3, 3.7], "range_without_RPBE": [2.8, 2.3, 2.0]}}, "backward": {"rev-vdW-DF2_zero_point_change_to_the_top_eV": -0.01, "rev-vdW-DF2_prefactor_over_the_top_at_300_°C_per_s": "1.9e+14", "log10_rate_constant_per_s": {"rev-vdW-DF2": [2.2, 4.4, 5.9], "r²SCAN+rVV10": [1.2, 3.6, 5.2], "optB88-vdW": [2.5, 4.6, 6.1], "RPBE": [6.0, 7.5, 8.6], "range": [4.8, 3.9, 3.4], "range_without_RPBE": [1.3, 1.0, 0.9]}}}, "in_rev-vdW-DF2": {"apart": {"Al(CH3CH(CH2)CH3)2*": "Al to 4 Al; C to 1 Al", "Ni(tmeda)Cl2*": "Ni to 4 Al; N to 1 Al; Cl to 1 Al (×2)", "Al(CH3CH(CH2)CH3)2Cl*": "Al to 1 Al; Cl to 1 Al", "Ni(tmeda)Cl*": "Ni to 4 Al and 1 Ni; N to 1 Al; Cl to 1 Al"}, "along_the_path": {"before": {"eV_against_the_top_on_the_structures_mesh": -0.21, "parting_Ni28–Cl54_Å": 2.53, "forming_Al1–Cl54_Å": 4.62, "bonded": "Al to 4 Al; C to 1 Al; Ni to 4 Al; Cl to 1 Al (×2)"}, "top": {"eV_against_the_top_on_the_structures_mesh": 0.0, "parting_Ni28–Cl54_Å": 3.75, "forming_Al1–Cl54_Å": 3.6, "bonded": "Al to 3 Al; C to 1 Al; Ni to 4 Al and 1 Ni; Cl to 1 Al; Cl to 2 Al"}, "after": {"eV_against_the_top_on_the_structures_mesh": -0.2, "parting_Ni28–Cl54_Å": 4.61, "forming_Al1–Cl54_Å": 2.44, "bonded": "Al to 2 Al; C to 1 Al; Ni to 4 Al and 1 Ni; Cl to 1 Al (×2)"}}, "at_the_top": {"bonds_to_the_slab_Å": {"Al1–Al(s)": [2.55, 2.73, 2.87], "C2–Al(s)": [2.2], "Ni28–Al(s)": [2.33, 2.44, 2.48, 2.57], "Ni28–Ni(s)": [2.75], "Cl53–Al(s)": [2.26], "Cl54–Al(s)": [2.34, 2.66]}, "own_bonds_Å": {"Al1–C2": 2.29, "C2–C5": 1.55, "C5–C7": 1.53, "C5–C11": 1.53, "Al1–C15": 1.99, "C15–C18": 1.54, "C18–C20": 1.53, "C18–C24": 1.53, "Ni28–N33": 2.09, "C29–N33": 1.48, "N33–C34": 1.48, "N33–C38": 1.5, "C38–C41": 1.53, "C41–N44": 1.46, "N44–C45": 1.45, "N44–C49": 1.46, "Ni28–Cl53": 2.46}, "bader_charge_e": "not given, as its basins were doubtful", "work_function_eV": {"clean": 4.24, "with_it": 3.54}, "d_band_centre_of_the_bonded_atoms_when_clean_eV": -1.97, "largest_move_of_a_slab_atom_Å": 0.23, "wavenumbers_cm-1": "9 28 36 39 44 48 52 59 63 68 71 74 81 88 91 99 108 111 127 138 147 155 161 164 187 191 201 213 219 231 233 235 237 243 245 260 263 266 273 280 316 347 348 363 370 374 391 396 416 429 438 465 486 527 574 619 630 751 784 802 805 886 896 900 915 928 934 940 942 977 983 996 1011 1015 1031 1040 1043 1054 1080 1083 1112 1131 1137 1140 1152 1160 1161 1176 1179 1184 1219 1249 1276 1295 1302 1303 1309 1315 1331 1335 1338 1351 1354 1357 1363 1384 1385 1391 1403 1409 1416 1422 1422 1425 1426 1428 1433 1433 1435 1439 1440 1443 1443 1446 1447 1448 1454 1457 2797 2799 2800 2817 2832 2863 2890 2899 2903 2909 2913 2918 2924 2938 2940 2945 2960 2960 2961 2963 2968 2975 2976 2977 2984 2989 2992 2999 3003 3005 3007 3010 3014 3058", "structure_Å": "Al1 0.00 0.00 2.01; C2 2.24 -0.34 2.38; H3 3.28 -0.08 2.07; H4 1.95 0.65 2.82; C5 2.37 -1.37 3.53; H6 1.37 -1.77 3.78; C7 3.25 -2.56 3.17; H8 2.83 -3.15 2.34; H9 3.36 -3.25 4.02; H10 4.27 -2.23 2.88; C11 2.93 -0.67 4.78; H12 3.95 -0.29 4.58; H13 2.30 0.19 5.07; H14 2.97 -1.36 5.63; C15 -0.75 -0.17 3.85; H16 -0.77 -1.25 4.08; H17 -0.11 0.30 4.61; C18 -2.18 0.39 3.94; H19 -2.75 0.06 3.05; C20 -2.19 1.92 3.96; H21 -3.22 2.30 3.98; H22 -1.69 2.33 3.07; H23 -1.66 2.30 4.85; C24 -2.92 -0.17 5.17; H25 -2.41 0.12 6.10; H26 -2.97 -1.27 5.13; H27 -3.96 0.22 5.22; Ni28 -3.91 -4.74 1.38; C29 -3.02 -5.08 4.16; H30 -3.09 -5.53 5.17; H31 -3.14 -3.99 4.23; H32 -2.02 -5.30 3.75; N33 -4.04 -5.65 3.25; C34 -3.83 -7.11 3.20; H35 -3.84 -7.55 4.21; H36 -2.85 -7.31 2.74; H37 -4.62 -7.59 2.62; C38 -5.43 -5.32 3.74; H39 -5.45 -4.24 3.92; H40 -6.11 -5.52 2.90; C41 -5.91 -6.08 4.98; H42 -6.60 -5.42 5.55; H43 -5.07 -6.28 5.66; N44 -6.55 -7.35 4.65; C45 -6.54 -8.28 5.77; H46 -5.51 -8.47 6.09; H47 -6.99 -9.23 5.46; H48 -7.11 -7.90 6.65; C49 -7.90 -7.16 4.14; H50 -7.90 -6.50 3.26; H51 -8.58 -6.72 4.91; H52 -8.31 -8.13 3.82; Cl53 -3.99 -2.46 2.29; Cl54 -0.42 -3.58 2.09; Al(s) 0.18 1.62 0.05; Al(s) 2.15 -0.54 0.19; Al(s) -1.77 -0.50 0.00; Ni(s) -3.86 -4.56 -1.36; Al(s) -3.84 -2.55 0.04; Al(s) -1.81 -4.61 0.07; Al(s) -5.93 -4.62 0.01; Al(s) -3.85 -6.60 -0.02; Al(s) 0.11 -2.53 0.06"}}, "notes": ["Whatever has over nine atoms other than H is in a wider cell than the rest. Each energy is taken against its own cell's clean slab."], "doubts": ["Some of these results are doubtful; see the notes after them."], "notes_on_the_results": {"doubts": ["On a rigid slab the saddle has no imaginary mode, so its lowest one is left out of the rates."]}, "run_times": ["a search for a fragment's poses with the learned potential PET-MAD (153 atoms): 2,026 s on 16 vCPUs (Intel Xeon).", "a search for a step's saddles with the learned potential PET-MAD (180 atoms): 6,103 s on 16 vCPUs (AMD EPYC).", "rev-vdW-DF2 search for a saddle and its ends in our DFT code, with the learned potential PET-MAD choosing the steps, 3 runs (180 atoms): 1,453 to 5,970 s each on 16 vCPUs (AMD EPYC, Intel Xeon).", "rev-vdW-DF2 relaxation of a slab in our DFT code (126 atoms): 69 s on 16 vCPUs (Intel Xeon).", "rev-vdW-DF2 single point on a slab in our DFT code, with a search for lower electronic states, 2 runs (126 atoms): 56 to 1,028 s each on 16 vCPUs (Intel Xeon).", "r²SCAN+rVV10 single point on a slab in our DFT code, with a search for lower electronic states, 2 runs (126 to 180 atoms): 351 to 410 s each on 16 vCPUs (AMD EPYC).", "optB88-vdW single point on a slab in our DFT code, with a search for lower electronic states, 2 runs (126 to 180 atoms): 105 to 435 s each on 16 vCPUs (AMD EPYC, Intel Xeon).", "RPBE single point on a slab in our DFT code, with a search for lower electronic states, 2 runs (126 to 180 atoms): 76 to 126 s each on 16 vCPUs (AMD EPYC, Intel Xeon).", "searches for saddles and their ends with a learned potential, and not DFT (180 atoms): 35 s on one shared H100.", "rev-vdW-DF2 relaxation of a held top in our DFT code, with the learned potential PET-MAD choosing the steps (180 atoms): 121 s on 16 vCPUs (AMD EPYC).", "a run of our DFT code that needed more memory (180 atoms): 953 s on 16 vCPUs (Intel Xeon).", "rev-vdW-DF2 single point on a slab in our DFT code, with a search for lower electronic states (180 atoms): 313 s on 32 vCPUs (AMD EPYC).", "rev-vdW-DF2 force constants of an adsorbate by finite differences in our DFT code, 9 runs (180 atoms): 1,015 to 2,643 s each on 16 vCPUs (AMD EPYC, Intel Xeon)."]}